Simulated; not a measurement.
{"formula": "PdIn2", "space_group": "Fm-3m", "property": "plasma frequency and Fermi velocity", "method": {"name": "r²SCAN", "program": "The DFT code and BoltzTraP2 26.3.1", "known_error": "In our tests on 28 metals, its plasma frequencies missed the measured ones by 13% in the median and were mostly too high, most of all in the magnets Fe and FeSn, at 1.7 and 2.6 times the measured."}, "notes": ["BoltzTraP2 interpolated the bands from 120 irreducible k-points. The sums over the Fermi surface are at 300 K, without spin–orbit coupling. The plasma frequency is Drude's, unscreened. All electrons are taken to have one mean free path λ, which isn't calculated. Correlations that make electrons heavier are left out."], "caution": "The crystal's structure or ground state is in some doubt; see the notes after the results.", "structure": {"cell": {"a": 6.394}, "sites": [["Pd", "4a", 0, 0, 0], ["In", "8c", 0.25, 0.25, 0.25]], "relaxed_in": "r²SCAN", "starting_structure": "a calculated one, made by putting other elements into a structure from the Materials Project or the Crystallography Open Database and relaxing it with the learned potential PET-OMat"}, "values": {"plasma_frequency_eV": 8.23, "rms_fermi_velocity_1e5_m_per_s": 12.4, "resistivity_times_mean_free_path_1e-16_ohm_m2": 9.16}, "ground_state": {"method": "r²SCAN", "program": "dft", "energy_above_hull_meV_per_atom": 9, "magnetic_order": "none"}, "notes_on_the_results": {"notes": ["On their own k-mesh, these sums have 0.37 states per eV and atom at the Fermi level.", "The remaining notes are on the crystal's structure and ground state.", "Learned potentials relaxed some other structures of this formula and put them higher, and DFT didn't calculate them, so one may still be lower."]}, "run_times": {"this_property": ["r²SCAN single point with band energies, 3 runs (3 atoms, 9×9×9 k-mesh): from 6 s (bands at 120 k-points) to 10 s (bands at 47 k-points) on 4 vCPUs, summing to 24 s.", "BoltzTraP2, band interpolation and Boltzmann transport, 2 runs (3 atoms, 3 bands): 11 s (47 irreducible k-points) and 11 s (120 irreducible k-points) on 4 vCPUs (AMD EPYC).", "Together these used 3.1 vCPU-minutes."]}}